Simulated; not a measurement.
{"formula": "ScCuAl2", "space_group": "Cmcm", "property": "Bader charges", "method": {"name": "r²SCAN, with Bader's analysis of the density", "program": "our DFT code", "known_error": "In our tests on over 100 crystals, our DFT code's and VASP's mean charges of an element differed by 0.01 e in the median, and by about 0.3 e at most, in perchlorates, where our DFT code's match a calculation with all the electrons."}, "notes": ["A Bader charge is not an oxidation state: in a salt it's usually smaller, and in an alloy it also counts how the atoms share the space.", "Our own script averages the atoms' charges, and gives any maximum of the density on a bond between two like atoms of a non-metal or metalloid to those atoms.", "Electrons between the atoms, as in an electride, count as an atom's unless the density has a maximum there."], "values": {"mean_charges_e": {"Sc": 1.47, "Cu": -2.66, "Al": 0.59}, "mean_basin_volumes_Å3": {"Sc": 11.8, "Cu": 25.1, "Al": 14.0}}, "structure": {"cell": {"a": 4.072, "b": 9.644, "c": 6.627}, "sites": [["Sc", "4c", 0, 0.0714, 0.25], ["Cu", "4c", 0, 0.7895, 0.25], ["Al", "8f", 0, 0.3617, 0.0513]], "relaxed_in": "r²SCAN", "starting_structure": "a calculated one from the Alexandria database"}, "ground_state": {"method": "r²SCAN", "program": "our DFT code", "energy_above_hull_meV_per_atom": 0, "magnetic_order": "none"}, "run_times": {"this_property": ["Our DFT code, r²SCAN single point with Bader charges (8 atoms, 750 k-points): 30 s on 4 vCPUs (AMD EPYC)."]}}